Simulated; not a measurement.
{"formula": "Sr2Pt3AlGe4", "space_group": "P-4m2", "property": "relaxed structure and formation energy", "method": {"name": "r²SCAN", "program": "our DFT code", "known_error": "On alloys and other crystals with few anions or none in our tests, it missed measured formation enthalpies by 0.05 eV per atom and volumes by 1.5% on average. Its competing phases and elements may have used any of our builds. Put on one zero, their energies agreed within 0.13 meV per atom in nine of ten, but about one magnetic run in fifty ended in another state."}, "notes": ["A learned potential took the relaxation's first steps, and DFT finished it. No distortion of lower symmetry was looked for, except any that an order of spins or orbitals brings, so the crystal may be unstable against one.", "The values with spin–orbit coupling rest on a further run, with no atom moved. All the others leave it out. In our tests on six compounds, our DFT code and VASP differed by 0.01 eV per atom on average in the coupling's effect on the formation energy.", "The hull is built from a list of measured and predicted phases of these elements, in the same method. Most of those were relaxed by a learned potential and then loosely by DFT, which in a few left the potential's cell as it was.", "In our tests the cohesive energies of 22 transition metals missed by 0.4 eV per atom on average, and a compound carries its elements' errors in proportion.", "The states at the Fermi level are averaged over about 0.1 eV.", "A label such as Pt1 counts that element's sites, in the structure's order.", "The formation energy is relative to fcc Sr (ferromagnetic in r²SCAN, unlike the real metal; the moments lower that metal by about 8 meV per Sr atom), fcc Pt, fcc Al and diamond Ge.", "Our list of phases has no other structure of this formula, so none was compared."], "structure": {"cell": {"a": 4.326, "c": 10.573}, "sites": [["Sr", "2g", 0, 0.5, 0.2541], ["Pt", "1a", 0, 0, 0], ["Pt", "2g", 0, 0.5, 0.6211], ["Al", "1b", 0.5, 0.5, 0], ["Ge", "1c", 0.5, 0.5, 0.5], ["Ge", "1d", 0, 0, 0.5], ["Ge", "2g", 0, 0.5, 0.8605]], "relaxed_in": "r²SCAN", "before_relaxation": {"source": "a calculated one from the Alexandria database", "space_group": "P-4m2", "cell": {"a": 4.347, "c": 10.738}, "sites": [["Sr", "2g", 0, 0.5, 0.2526], ["Pt", "1a", 0, 0, 0], ["Pt", "2g", 0, 0.5, 0.6232], ["Al", "1b", 0.5, 0.5, 0], ["Ge", "1c", 0.5, 0.5, 0.5], ["Ge", "1d", 0, 0, 0.5], ["Ge", "2g", 0, 0.5, 0.86]]}}, "values": {"formation_energy_eV_per_atom": -0.779, "energy_above_hull_meV_per_atom": 75, "cohesive_energy_eV_per_atom": 4.75, "band_gap_eV": 0.0, "states_at_fermi_level_per_eV_per_atom": 0.36, "unenhanced_sommerfeld_coefficient_mJ_per_K2_per_mol_of_atoms": 0.86, "density_g_per_cm3": 9.05, "volume_Å3_per_atom": 19.79, "magnetic_order": "none", "formation_energy_with_spin_orbit_eV_per_atom": -0.764, "band_gap_with_spin_orbit_eV": 0.0, "states_at_fermi_level_with_spin_orbit_per_eV_per_atom": 0.37, "dimensions_of_bonding": 3, "is_polar": false, "nearest_neighbours_Å": {"Pt–Ge": 2.51, "Al–Ge": 2.62, "Sr–Ge": 3.29}, "neighbours": {"Sr": "8 Ge (4 at 3.29 and 4 at 3.38 Å), 6 Pt (4 at 3.33 and 2 at 3.45 Å) and 2 Al at 3.45 Å", "Pt1": "4 Ge at 2.62 Å, 4 Al at 3.06 Å and 4 Sr at 3.45 Å", "Pt2": "5 Ge (4 at 2.51 and 1 at 2.53 Å) and 4 Sr at 3.33 Å", "Al": "4 Ge at 2.62 Å, 4 Pt at 3.06 Å and 4 Sr at 3.45 Å", "Ge1 and Ge2": "4 Pt at 2.51 Å, 4 Ge at 3.06 Å and 4 Sr at 3.38 Å", "Ge3": "3 Pt (1 at 2.53 and 2 at 2.62 Å), 2 Al at 2.62 Å and 4 Sr at 3.29 Å"}, "shortest_distances_of_other_pairs_Å": {"Pt–Pt": 3.99}, "lowest_mixture_of_other_formulas": [{"formula": "SrPtGe2", "space_group": "Cmcm", "share_of_atoms": 0.8, "formation_energy_eV_per_atom": -0.79, "structure_is_by_analogy": true}, {"formula": "PtAl", "space_group": "P2_13", "share_of_atoms": 0.2, "formation_energy_eV_per_atom": -1.11, "structure_is_from": "the Materials Project"}], "energy_above_that_mixture_meV_per_atom": 75}, "notes_on_the_results": {"notes": ["No lower state came from starting with parallel spins."]}, "run_times": {"relaxation_and_ground_state": ["The learned potential PET-MAD, first guess at the structure, which DFT may not use (10 atoms): 10 s on 4 vCPUs (AMD EPYC).", "Our DFT code, r²SCAN single point, 5 runs (10 atoms): from 17 s (64 k-points, spin-polarised) to 38 s (432 k-points) on 4 vCPUs (Intel Xeon), summing to 2.2 min.", "Our DFT code, r²SCAN relaxation (10 atoms, 196 k-points, 5 steps): 9 s on 16 vCPUs (AMD EPYC).", "Our DFT code, r²SCAN single point with band energies (10 atoms, 256 k-points, bands at 115 k-points): 11 s on 16 vCPUs (AMD EPYC).", "Our DFT code, r²SCAN single point with density of states (10 atoms, 147 k-points, 1,176-point k-mesh for the density of states): 12 s on 16 vCPUs (AMD EPYC).", "Our DFT code, r²SCAN+SOC single point with density of states (10 atoms, 147 k-points, 1,176-point k-mesh for the density of states): 58 s on 16 vCPUs (AMD EPYC).", "Together these used 33 vCPU-minutes."]}}